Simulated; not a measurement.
{"material": "amorphous Sb₃₁Se₆₉", "family": "infrared chalcogenide glasses", "design": {"base": "Se", "second": "Sb", "second_percent": 31, "third": null, "third_percent": 0, "fourth": null, "fourth_percent": 0}, "nominal_atomic_percent": {"Sb": 31.0, "Se": 69.0}, "method": "One cell of this glass. A learned potential (a NEP) made a melt of about 100 atoms at 1400 K. The DFT code then cooled it on r²SCAN+rVV10's own forces, from 1200 to 300 K at 14 K/ps under 0.3 GPa, at Γ, with large-core PAW datasets, a cutoff of 300 eV, a smearing of 0.15 eV, steps of 10 fs and a loose convergence of the electrons. It then relaxed the atoms and the volume at 0 K, with its usual datasets. One cell's values scatter about the glass's. The load was chosen to bring six trial glasses near their measured densities when a learned potential cooled them. So fast a quench leaves more disorder than a real glass has, and the composition may really crystallise or unmix. The DFT code calculated the cells in r²SCAN+rVV10 at Γ, without spin. A cell counts as relaxed if no force is over 0.15 eV/Å. A learned potential proposes how the ions follow a strain or a field, and directions in which it slides are pinned. That can leave one cell's modulus a fifth too high. The moduli are Voigt's averages, an upper bound. Neighbours are counted within 0.4 Å of the sum of their covalent radii but not across four-membered rings, and their means are over the atoms. The mean bond length averages each kind of bond's median. The formation energy is from the elements' crystals, in the same build and at the same cutoff but on their own k-meshes, with no correction. The electrons' responses are plain r²SCAN's. ε∞ and the Born charges are by perturbation theory, on a shifted 2×2×2 mesh. The spectrum is the DFT code's, of independent electrons on a 2×2×2 mesh, with the empty bands raised by HSE06's shift. Tauc's line is fitted where α is 100,000 to 400,000 per cm. The index is at 1550 nm, from that spectrum alone. The index leaves out the defects' absorption, below the Tauc gap or under 0.25 eV in r²SCAN. From that cut up to the foot of the range of Tauc's fit, or to 0.2 eV above the cut if that is higher, ε₂ is capped by a curve of Tauc's form, (1 − cut/E)², which is scaled to meet the spectrum there, so that ε₂ falls to zero with no step. That shape is a choice. The cut, and the share of ε₂ that the cap keeps, are the whole glass's. A nearly gapless cell's index can be a fifth from the others'. In plain r²SCAN this cell's gap is 1.33 eV at Γ, but 1.25 eV on the spectrum's mesh, so a gap at Γ overstates its band gap.", "check_against_measurements": "None of these values has been checked against measurements.", "atoms_in_the_cell": {"Sb": 32, "Se": 71}, "density_g_per_cm3": 4.961, "youngs_modulus_gpa": null, "mean_coordination": 2.369, "mean_bond_length_angstrom": 2.573, "formation_energy_ev_per_atom": -0.122, "static_dielectric_constant": 16.732, "refractive_index": 3.018, "tauc_gap_ev": null, "bulk_modulus_gpa": null, "shear_modulus_gpa": null, "electronic_dielectric_constant": 9.219, "hse06_gap_between_levels_at_gamma_ev": 1.747, "failures": [], "structure_relaxed_by_dft": {"cubic_cell_side_angstrom": 14.707, "positions_angstrom": {"Sb": [[1.692, 0.028, 4.357], [12.53, 0.518, 3.064], [4.182, 13.864, 0.933], [11.743, 6.751, 7.372], [6.355, 3.561, 13.656], [5.435, 11.776, 9.026], [8.275, 0.666, 11.589], [0.295, 3.956, 6.979], [5.954, 10.58, 1.354], [7.062, 14.365, 5.006], [2.199, 12.14, 12.9], [14.143, 11.615, 5.348], [1.135, 8.605, 7.395], [10.659, 8.784, 3.478], [8.67, 6.219, 0.93], [13.135, 12.625, 14.556], [12.377, 12.512, 8.686], [10.892, 0.17, 6.28], [5.997, 6.369, 10.03], [5.564, 4.352, 2.833], [9.228, 10.825, 9.462], [3.119, 5.966, 13.865], [9.106, 8.354, 12.363], [11.674, 4.336, 1.837], [10.035, 4.386, 11.288], [4.034, 7.278, 4.549], [14.449, 9.794, 2.406], [0.314, 2.616, 0.548], [13.886, 6.662, 14.499], [8.787, 2.867, 4.159], [7.93, 7.005, 6.343], [3.392, 11.623, 5.815]], "Se": [[13.023, 7.74, 3.147], [14.163, 1.357, 9.614], [3.363, 1.571, 5.753], [10.625, 12.53, 11.043], [10.45, 8.748, 6.091], [1.493, 0.571, 8.719], [7.221, 6.613, 12.335], [0.348, 3.067, 12.715], [11.33, 2.913, 4.409], [12.601, 10.202, 0.643], [8.3, 0.62, 2.914], [10.901, 14.691, 8.852], [14.514, 1.839, 4.155], [0.786, 5.839, 12.566], [0.057, 0.598, 12.941], [9.089, 3.634, 1.185], [5.254, 1.482, 4.38], [6.122, 6.492, 1.316], [2.362, 0.035, 12.848], [6.9, 9.041, 3.309], [2.245, 10.88, 8.022], [13.526, 9.729, 7.062], [12.454, 7.119, 10.987], [14.3, 12.571, 10.464], [3.547, 8.604, 1.947], [0.028, 5.027, 1.637], [5.185, 13.609, 10.894], [12.991, 2.561, 7.926], [1.261, 5.009, 9.139], [9.634, 6.341, 3.344], [13.594, 10.403, 10.998], [13.802, 13.74, 6.75], [7.53, 8.145, 8.677], [4.603, 3.031, 0.809], [4.811, 12.09, 12.638], [1.817, 8.649, 4.889], [8.627, 10.743, 1.222], [7.801, 12.64, 8.327], [12.372, 4.908, 10.044], [1.474, 8.563, 0.831], [9.755, 5.171, 6.778], [4.236, 6.378, 7.139], [7.647, 10.31, 11.462], [10.23, 12.284, 5.903], [6.048, 5.034, 6.484], [3.924, 8.264, 12.844], [11.641, 10.847, 12.365], [14.275, 13.464, 2.041], [4.473, 13.495, 7.308], [8.44, 1.33, 6.555], [5.256, 9.885, 6.414], [3.027, 1.888, 9.936], [11.769, 11.855, 4.173], [12.401, 1.955, 0.766], [6.969, 2.653, 10.542], [2.685, 0.831, 2.167], [10.448, 1.982, 12.182], [9.246, 12.108, 14.08], [5.337, 12.552, 2.946], [3.268, 3.834, 8.656], [3.195, 4.983, 3.643], [11.723, 5.314, 14.02], [3.954, 7.962, 10.532], [4.332, 4.444, 12.121], [2.566, 11.826, 0.721], [10.737, 13.719, 0.236], [8.561, 3.761, 9.189], [10.282, 7.694, 10.103], [6.621, 0.973, 13.574], [7.144, 10.504, 5.149], [13.643, 5.82, 5.809]]}}, "notes_on_the_results": {"why_null": "Values of tauc_gap_ev that aren't known to be sound are left out. Values of youngs_modulus_gpa, bulk_modulus_gpa and shear_modulus_gpa that aren't known to be sound are left out."}, "run_times": ["melt and quench on a learned NEP in LAMMPS, and an anneal on PET-MAD-S 1.6, of which only 4 hot melts are used here, 6 runs (97 to 103 atoms): 1,080 to 1,459 s each on 4 vCPUs (AMD EPYC).", "r²SCAN+rVV10 dynamics in the DFT code, for one of a quench's four stages, 16 runs (97 to 103 atoms): 147 to 238 s each on one H200.", "r²SCAN+rVV10 relaxation, 4 runs (97 to 103 atoms): 116 to 323 s each on 8 vCPUs (AMD EPYC, Intel Xeon).", "r²SCAN optical spectrum and HSE06 levels in the DFT code, 4 runs (97 to 103 atoms): 167 to 558 s each on 16 vCPUs (AMD EPYC, Intel Xeon).", "r²SCAN+rVV10 elastic constants in the DFT code, with the ions' moves proposed by the learned potential PET-MAD-S 1.6, 4 runs (97 to 103 atoms): 230 to 693 s each on 16 vCPUs (AMD EPYC, Intel Xeon).", "r²SCAN response to a field in the DFT code, 4 runs (97 to 103 atoms): 470 to 1,224 s each on 16 vCPUs (AMD EPYC, Intel Xeon).", "r²SCAN+rVV10 force constants in the DFT code, along moves proposed by the learned potential PET-MAD-S 1.6, 4 runs (97 to 103 atoms): 165 to 229 s each on 16 vCPUs (AMD EPYC, Intel Xeon)."]}